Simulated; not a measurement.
{"formula": "NbV2Sn", "space_group": "P4/mmm", "property": "magnetocrystalline anisotropy and orbital moments", "method": {"name": "r²SCAN with spin–orbit coupling, in the projected form, by second variation, summed by tetrahedra", "program": "dft", "known_error": "On 20 ferromagnetic metals in our tests, given their measured structures and orders, it had the measured easy direction for 16 and the anisotropy constant within a factor of two for 10, but another order can reverse its sign. r²SCAN has no unique form for spins that can tilt. On 60 random magnets with small cells, in the DFT code but with smearing, older PAW data and coarser k-meshes, the spin–orbit part in its multicollinear form, which we trust less, differed from the projected form's by a median of 21%, and had the other sign for 6. In the projected form, second variation came within 10% of self-consistent runs for 56 of the 58 of those that had both."}, "notes": ["The anisotropy is for 0 K, and includes the dipolar energy. We haven't tested the orbital moments against measurements.", "The remaining notes are on the crystal's structure and ground state.", "r²SCAN can give a metal moments that are too large, or that the real one lacks, and can choose the wrong order.", "r²SCAN's large moments on V made several metals' volumes over 5% too large in our tests."], "caution": "Some of these results are doubtful; see the notes after them.", "values": {"anisotropy_constant_MJ_per_m3": -0.12, "anisotropy_energy_meV_per_magnetic_atom": -0.026, "easy_plane_at_right_angles_to": "c", "direction_is_clear_of_the_k_point_error": true, "orbital_moments_μB": {"spins along c": {"V": -0.027}, "spins along a": {"V": -0.028}}}, "structure": {"cell": {"a": 3.364, "c": 5.997}, "sites": [["Nb", "1a", 0, 0, 0], ["V", "2h", 0.5, 0.5, 0.2317], ["Sn", "1b", 0, 0, 0.5]], "relaxed_in": "r²SCAN", "starting_structure": "a calculated one from the Alexandria database"}, "ground_state": {"method": "r²SCAN", "program": "dft", "energy_above_hull_meV_per_atom": 61, "magnetic_order": "antiferromagnetic"}, "notes_on_the_results": {"notes": ["In the calculated order, spins are opposed in all of the V–V pairs at 2.78 Å and in all at 3.22 Å. The real crystal's pattern can be another.", "Spin–orbit coupling is added to the collinear state by second variation. In r²SCAN the spin moments within atomic spheres are V ±1.73 μB.", "The spins lie in the plane at right angles to c. Along c they cost 0.0261 meV per magnetic atom more, so K = −0.123 MJ/m³, to within about 0.043 from the k-points and how they are summed.", "In meV per magnetic atom, the energy along a less that along c is made of −0.0160 from spin–orbit coupling in second variation with smearing, −0.0010 from removing the smearing and −0.0092 from the dipolar fields between the atoms (without a sample's shape). Half the change in each element's spin–orbit energy is Nb −0.0073, V +0.0644, Sn −0.0694. That splits what two elements cause together equally between them, and would add up to the first part if second order were exact.", "Orbital moments are means over a site's atoms, projected on orthogonalised (Löwdin) atomic orbitals, in second variation, and positive where parallel to the atom's spin.", "The elements' parts nearly cancel, so second variation may be far off a self-consistent result.", "The dipolar part is summed over the spin density of the run without spin–orbit coupling. It leaves out each atom's field on itself, taking an atom to be all the points that lie nearest to it. With touching spheres as the atoms, it would be −0.0097 meV per magnetic atom, in place of −0.0092.", "In its projected form, r²SCAN sees the spin density only along the direction that is being tested, so a tilt of the spins away from that direction has no exchange field.", "The finest k-mesh has 2,048 points. The directions' energies are summed on it by tetrahedra, which have no smearing but converge more slowly with the k-mesh. The density, the spin and orbital moments and the elements' shares have a Gaussian smearing of 0.1 eV. The PAW data and the cutoff, of 429 eV, are the defaults of the DFT code."]}, "run_times": {"this_property": ["r²SCAN single point (8 atoms, 256 k-points, spin-polarised): 11 s on 4 vCPUs (Intel Xeon).", "NumPy and SciPy, dipolar sum over the spin density: 3 s on 4 vCPUs (Intel Xeon).", "r²SCAN single point with force-theorem magnetic anisotropy, continued from the converged state (8 atoms, 256 k-points, 2,048-point k-mesh for the non-self-consistent bands, spin-polarised): 78 s on 4 vCPUs (Intel Xeon).", "Together these used 6.1 vCPU-minutes."]}}